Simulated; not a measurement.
{"formula": "BiCo2F9", "space_group": "C2", "property": "band gap and magnetic moments under pressure", "method": {"name": "r²SCAN+U (U = 2.3 eV on Co), from cells of slightly less and more volume with the shape and atoms relaxed, at 0 K", "program": "dft", "known_error": "In our tests of r²SCAN on nine mostly stiff crystals without moments, the gap's dE/d ln V was on average 1.0 eV from the measured one and its dE/dP 7 meV per GPa, though a soft crystal's error per GPa can be many times that, and those tests say nothing of a magnet's slopes."}, "notes": ["The slopes leave out spin–orbit coupling, which can change them.", "The remaining notes are on the crystal's structure and ground state.", "In our tests on five chlorides and bromides, the gap in r²SCAN with a U was up to 1.5 eV too narrow. We have tested no fluoride, whose gap may be several eV too narrow.", "r²SCAN+U can choose the wrong magnetic order, or give one to a crystal that really has none.", "With a U, an order of the d orbitals can distort a crystal far more than it really does."], "caution": "Some of these results are doubtful; see the notes after them.", "structure": {"cell": {"a": 8.575, "b": 5.222, "c": 7.346, "beta": 90.66}, "sites": [["Bi", "2a", 0, 0, 0], ["Co", "4c", 0.1688, 0.4986, 0.3539], ["F", "2b", 0, 0.6259, 0.5], ["F", "4c", 0.0213, 0.3375, 0.2079], ["F", "4c", 0.1612, 0.7841, 0.1806], ["F", "4c", 0.1749, 0.8499, 0.8032], ["F", "4c", 0.1907, 0.1859, 0.5063]], "relaxed_in": "r²SCAN+U (U = 2.3 eV on Co)", "starting_structure": "a calculated one, made by putting other elements into a structure from the Materials Project or the Crystallography Open Database and relaxing it with the learned potential PET-OMat"}, "values": {"gap_slope_with_pressure_meV_per_GPa": -21.4, "gap_slope_with_log_volume_eV": 0.41, "least_direct_gap_slope_with_log_volume_eV": 0.45, "log_moment_slope_with_log_volume": -0.01, "hydrostatic_bulk_modulus_GPa": 19.3}, "ground_state": {"method": "r²SCAN+U", "program": "dft", "energy_above_hull_meV_per_atom": 44, "band_gap_eV": 2.01, "band_gap_with_spin_orbit_eV": 1.97, "magnetic_order": "antiferromagnetic"}, "notes_on_the_results": {"notes": ["With 2% less and more volume (steps of 0.02 in ln V), and the shape and atoms relaxed, in the same magnetic order, the pressure changes by +0.45 and −0.33 GPa, which is a bulk modulus of 19.3 GPa. Each 1% of volume changes a by 0.56%, b by 0.47% and c by −0.03%, and the angles too.", "The r²SCAN+U gap changes by −9 meV when squeezed and by +8 meV when stretched, so dE/d ln V is 0.41 eV and dE/dP is −21.4 meV per GPa.", "The least direct gap changes by −9 meV when squeezed and by +9 meV when stretched, so its dE/d ln V is 0.45 eV and its dE/dP is −23.2 meV per GPa.", "The integral of the spin density's size, which is 0.64 μB per atom, changes by +0.01% when squeezed and by −0.02% when stretched, so d ln m/d ln V is −0.01.", "A slope of under 1 eV in the volume is within the method's error, so even its sign is unsure.", "The remaining notes are on the crystal's structure and ground state.", "The crystal's relaxation began in space group P321 with 12 atoms in the primitive cell, and didn't keep that symmetry."]}, "run_times": {"this_property": ["r²SCAN+U relaxation in a fixed cell, 9 runs (12 atoms, 240 k-points, spin-polarised): from 47 s (2 steps) to 2.3 min (7 steps) on 16 vCPUs (AMD EPYC), summing to 16 min.", "r²SCAN+U single point with band energies, 3 runs (12 atoms, 240 k-points, bands at 92 k-points, spin-polarised): 31 to 36 s each on 16 vCPUs (AMD EPYC), summing to 1.7 min.", "Together these used 4.8 vCPU-hours."]}}